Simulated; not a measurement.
{"fragment": "SiBr2Cl", "formula": "SiBr2Cl", "face": "ScSi(010)", "about": "Part of a network of reactions for the thermal atomic layer deposition of ScSi on itself. The slab was cut from the crystal at rev-vdW-DF2's lattice (a = 3.975, b = 9.870, c = 3.658 Å), and is 7.6 Å thick, with its lowest 50% of atoms held and Sc and Si outermost. In rev-vdW-DF2 it had the lowest surface energy of 26 endings of 9 low-index faces that aren't polar, each in its smallest cell, at chemical potentials midway between those of the film's equilibria with its two neighbouring solids. In rev-vdW-DF2's tests of this slab with Cl, CO and an adatom, a finer k-mesh than the energies' moved an energy of adsorption by up to 0.01 eV (0.6%), a wider cell (where the site was the same) by 0.007 eV (0.3%), and more held layers by 0.02 eV (1.1%), where the percentages are of those energies' mean size. Its low work function can bring the program's warning of density in the vacuum, but 7.5 Å more vacuum moved the energies of HN(CH₃)₂, CH₃ and Br by at most 0.001 eV (0.1% of their binding).", "method": "Plane-wave PAW DFT. rev-vdW-DF2 made the structures and vibrations, from starts that learned potentials proposed, and r²SCAN+rVV10, optB88-vdW and RPBE are single points on those structures. optB88-vdW is close kin to rev-vdW-DF2, so their agreement shows little, and RPBE has no dispersion, so it binds large fragments too weakly. A star marks what is adsorbed. Each fragment is alone in its cell on a clean face, where a film that grows is crowded and rough. Energies are electronic, with no zero-point energy unless they say so. The slab is Sc32Si32, with its lowest 32 atoms held, in a cell of 1.16 nm² by 25 Å, with a dipole correction. Its k-mesh is 2×2 shifted for structures and 3×3 for energies, which are extrapolated from a Gaussian smearing of 0.2 eV. Each energy had a search for lower electronic states. rev-vdW-DF2's also tested for a magnet, and the other methods have spin only where it found one. Free molecules and solids were relaxed in rev-vdW-DF2 too, in cells and meshes of their own, and each method has one cutoff for them and the slab. Atoms count as bonded within 1.22 times the sum of their covalent radii plus 0.1 Å, and hollows of different stacking aren't told apart. Wavenumbers are with the slab held still, so by the reduced mass the stretch of a bond to one of its atoms is too low, by up to about half where that atom is much the lighter.", "search": "The learned potential PET-MAD relaxed 112 starts, which were made by docking it at random sites. It then tried 64 changes to the lowest. Another learned potential relaxed 144 more starts. DFT relaxed 5 of the proposed structures.", "known_errors": ["Against 9 binding energies of H, O and small molecules on Ru, Rh and Ir, derived from measurements, the mean absolute error was 0.33 eV (29% of the mean size) in rev-vdW-DF2, 0.49 (43%) in r²SCAN+rVV10, 0.33 (29%) in optB88-vdW and 0.29 (25%) in RPBE. In rev-vdW-DF2, all of them were too strong. RPBE's error is mostly that of NH₃ and two alkanes, which it binds too weakly or not at all. In rev-vdW-DF2, 7 differences between them of over 0.2 eV (0.61 on average) were 25% off, and 100% had the right sign. So rev-vdW-DF2 missed our pass mark (0.2 eV and 25%, with differences under 50% off and 85% right in sign). Trends between faces are barely tested. No measured case had a halogen, a precursor or a large ligand, or was on Mo or a compound.", "A random 75 early fragments were searched again, about three times as hard and from another seed. In rev-vdW-DF2 that found a state over 0.1 eV lower (3% of a mean formation energy) in 6 of them, by at most 0.8 eV. The larger ones among them had had about 50 to 65 starts on PET-MAD, where later ones have 112."], "first_starts_that_became_something_else_on_PET-MAD": {"2 Br* + Cl* + Si*": 54, "SiBrCl* + Br*": 4, "SiBr* + Br* + Cl*": 1}, "formation_energy_eV": {"reaction": "HCl(g) + SiH4(g) + 2 HBr(g) → SiBr2Cl* + 3.5 H2(g)", "rev-vdW-DF2": -4.92, "r²SCAN+rVV10": -4.96, "optB88-vdW": -5.11, "RPBE": -3.73, "range": "1.38 eV, 29% of their mean size (0.19 eV without RPBE)", "signs": "agree"}, "in_rev-vdW-DF2": {"bonded": "Si to 1 Sc; Br to 2 Sc; Br to 1 Sc", "bonds_to_the_slab_Å": {"Si2–Sc(s)": [2.7], "Br3–Sc(s)": [2.83, 2.92], "Br4–Sc(s)": [2.73]}, "own_bonds_Å": {"Cl1–Si2": 2.13, "Si2–Br3": 2.65, "Si2–Br4": 2.5}, "bader_charge_e": -1.11, "bader_charges_e": {"Cl1": -0.74, "Si2": 0.9, "Br3": -0.64, "Br4": -0.63}, "work_function_eV": {"clean": 2.93, "with_it": 4.0}, "d_band_centre_of_the_bonded_atoms_when_clean_eV": 1.38, "largest_move_of_a_slab_atom_Å": 0.15, "wavenumbers_cm-1": "33 39 46 68 89 94 104 113 134 176 234 440", "poses_and_their_eV_above_it_on_the_structures_mesh": [["Si to 1 Sc; Br to 2 Sc; Br to 1 Sc", 0.0], ["Si to 1 Sc; Br to 1 Sc; Br to 2 Sc", 0.0], ["Cl to 2 Sc; Si to 1 Sc and 1 Si; Br to 1 Sc", 0.1]], "structure_Å": "Cl1 0.00 0.00 4.24; Si2 -0.56 -0.52 2.25; Br3 0.80 -2.79 2.37; Br4 -2.68 -1.73 2.79; Sc(s) -0.75 1.03 0.04; Sc(s) 2.08 -1.68 0.10; Sc(s) -0.28 -4.26 0.10; Sc(s) -3.23 -1.64 0.12"}, "doubts": ["Some of these results are doubtful; see the notes after them."], "notes_on_the_results": {"doubts": ["In DFT 1 of its 5 starts didn't stay whole, and the lowest of those became SiBrCl* + Br*, so this minimum may be a high and short-lived one, whose energy is no guide to how strongly the face binds it."]}, "run_times": ["a search for a fragment's poses with the learned potential PET-MAD (68 atoms): 424 s on 16 vCPUs (AMD EPYC).", "relaxations with a learned potential, and not DFT (68 atoms): 15 s on one shared H100.", "rev-vdW-DF2 relaxation of a slab, 6 runs (64 to 68 atoms): 66 to 227 s each on 16 vCPUs (AMD EPYC, Intel Xeon).", "rev-vdW-DF2 single point on a slab, with a search for lower electronic states, 4 runs (64 to 68 atoms): 26 to 254 s each on 16 vCPUs (AMD EPYC, Intel Xeon).", "r²SCAN+rVV10 single point on a slab, with a search for lower electronic states, 2 runs (64 to 68 atoms): 99 to 210 s each on 16 vCPUs (AMD EPYC, Intel Xeon).", "optB88-vdW single point on a slab, with a search for lower electronic states, 2 runs (64 to 68 atoms): 34 to 41 s each on 16 vCPUs (AMD EPYC).", "RPBE single point on a slab, with a search for lower electronic states, 2 runs (64 to 68 atoms): 41 to 48 s each on 16 vCPUs (AMD EPYC, Intel Xeon).", "rev-vdW-DF2 force constants of an adsorbate by finite differences in the DFT code (68 atoms): 318 s on 16 vCPUs (AMD EPYC)."]}